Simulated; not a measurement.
{"formula": "Li2LaNpO2Se2", "space_group": "P4mm", "property": "band gap", "method": {"name": "HSE06, without phonons or spin–orbit coupling", "program": "dft", "known_error": "We have no test on such magnets, and in our tests on four magnetic dioxides of actinides HSE06 missed the measured gap by 0.3 eV on average."}, "notes": ["Whether the gap is direct is judged in the zone of the magnetic cell, which is twice as large as the crystal's primitive cell and folds its bands.", "Spin–orbit coupling, which is left out, splits a partly filled f shell, and may change this gap markedly.", "The remaining notes are on the crystal's structure and ground state.", "A partly filled 5f shell has several states in r²SCAN, and a calculation can end in one that is up to 0.1 eV per atom above the lowest, with another gap and another ranking of the magnetic orders.", "The ground state's moments on neptunium are the spins alone, without the orbital moments that spin–orbit coupling brings. The real moments on neptunium, and their order, may be quite different, or they may vanish.", "r²SCAN puts the filled 5f levels of neptunium too high and the empty ones too low, so the real gap may be much wider than r²SCAN's.", "r²SCAN can choose the wrong magnetic order, or give one to a crystal that really has none."], "caution": "Some of these results are doubtful; see the notes after them.", "values": {"band_gap_eV": 2.26, "gap_type": "indirect", "least_direct_gap_eV": 2.36, "band_gap_with_spin_orbit_eV": null}, "structure": {"cell": {"a": 4.042, "c": 9.048}, "sites": [["Li", "2c", 0.5, 0, 0], ["La", "1a", 0, 0, 0.3693], ["Np", "1b", 0.5, 0.5, 0.6398], ["O", "2c", 0.5, 0, 0.5086], ["Se", "1a", 0, 0, 0.8314], ["Se", "1b", 0.5, 0.5, 0.1749]], "relaxed_in": "r²SCAN", "starting_structure": "a calculated one from the Open Quantum Materials Database"}, "ground_state": {"method": "r²SCAN", "program": "dft", "energy_above_hull_meV_per_atom": 21, "band_gap_eV": 1.27, "band_gap_with_spin_orbit_eV": 0.97, "magnetic_order": "antiferromagnetic"}, "notes_on_the_results": {"notes": ["HSE06's state is the lower of two that were found with the d or f orbitals filled differently, by 5 meV per atom.", "HSE06 with spin–orbit coupling isn't set up here for magnets. The change that the coupling makes in r²SCAN would leave a gap of 1.96 eV, but what it does to this partly filled shell there needn't hold in HSE06."]}, "run_times": {"this_property": ["HSE06 single point with band energies, 2 runs (16 atoms, 32 k-points, bands at 2 k-points, spin-polarised): 2.8 to 5.7 min each on 16 vCPUs.", "PBEsol+U single point, 2 runs (16 atoms, 8 k-points, spin-polarised): 17 to 29 s each on 4 vCPUs (Intel Xeon).", "PBEsol+U search for the lowest filling of the orbitals (16 atoms, 8 k-points, spin-polarised, light settings): 2.8 min on 4 vCPUs (Intel Xeon).", "Together these used 2.5 vCPU-hours."]}}